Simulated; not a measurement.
{"formula": "MgCuAuGa", "space_group": "F-43m", "property": "optical response and colour of a metal", "method": {"name": "r²SCAN", "program": "dft", "known_error": "In our tests on 21 metals, its reflectance near 633 nm missed the measured one by 4 percentage points in the median, but by 19 to 28 in copper, TiN and AuAl₂, and in an earlier test by 38 in VN."}, "notes": ["The spectrum is that of independent particles, without local fields or spin–orbit coupling. The free electrons' damping isn't calculated, but taken as 0.1 eV. The transitions between bands are smeared by 0.1 eV, and their lifetimes, which would smooth peaks and dips, are left out.", "A reflectance is a flat surface's at normal incidence, and the colour is that of its mirror reflection in daylight. They and ε are means over polarisations. The film is free-standing and has that mean ε, and the sunlight is AM1.5G. The sphere is far smaller than the wavelength, and a value for a range is a mean over photon energy.", "r²SCAN puts the filled d bands of Cu and Au too high, so any transitions from them begin too low, in a true metal by some tenths of an eV.", "The lowest plasmon is taken as the first energy at which ε₁ rises through zero with an ε₂ under 2, or under 5 if that zero is sharp. The strongest peak of energy loss can lie far higher. Over 8 eV ε₁ often grazes zero, so the plasmon can be many eV wide, and another zero could have counted. Its energy hasn't been tested against measurement."], "values": {"unscreened_plasma_energy_of_free_electrons_eV": 7.87, "lowest_plasmon_eV": 13.73, "interband_onset_eV": null, "reflectance_percent": {"450 nm": 72, "550 nm": 65, "633 nm": 60, "650 nm": 58}, "permittivity_at_633_nm": {"ε1": -0.09, "ε2": 30}, "interband_ε2": {"0.5 eV": 30, "0.75 eV": 22, "1 eV": 8.8, "1.25 eV": 6.9, "1.5 eV": 8.7, "2 eV": 30, "3 eV": 11, "5 eV": 4.3}, "plasmonic_quality_−ε1/ε2_at_633_nm": 0.0, "colour_CIELAB": {"L*": 84, "a*": -1, "b*": -6, "C*": 6}, "sunlight_absorbed_by_an_opaque_piece_percent": 29, "daylight_through_a_10_nm_film_percent": 14, "absorption_of_a_small_sphere_in_water_um2_per_um3": {"400 to 700 nm": 10, "700 to 1350 nm": 6.0}, "mean_interband_ε2_from_800_to_2500_nm": 14}, "structure": {"cell": {"a": 6.269}, "sites": [["Mg", "4a", 0, 0, 0], ["Cu", "4c", 0.25, 0.25, 0.25], ["Au", "4d", 0.75, 0.75, 0.75], ["Ga", "4b", 0.5, 0.5, 0.5]], "relaxed_in": "r²SCAN", "starting_structure": "a calculated one from the Open Quantum Materials Database"}, "ground_state": {"method": "r²SCAN", "program": "dft", "energy_above_hull_meV_per_atom": 117, "magnetic_order": "none"}, "notes_on_the_results": {"notes": ["The mean ε₁ first rises through zero at 1.60 eV, but with an ε₂ of 14 that is too damped to count as a plasmon. The lowest zero that is sharp, or has little loss, is the plasmon at 13.73 eV.", "Up to 8 eV, the mean ε₂ of the transitions between bands has a local peak of 29 at 2.1 eV. It is already over 1 at 0.3 eV, the lowest energy that is looked at, so no onset is given. A clear window, in which it stays under 1 just above the plasmon, is looked for only where the plasmon lies under 5 eV.", "Between 0.5 and 5 eV, a small sphere of it in water absorbs with its most prominent peak at 1.51 eV, where its cross-section for each volume is 15 μm² per μm³ and ε is −5.1 + 11i. By 5 eV that cross-section has risen further, to 125. The sphere's plasmon needs ε₁ near −3.5 and a small ε₂."]}, "run_times": {"this_property": ["r²SCAN single point with independent-particle optics (4 atoms, 1,024 k-points, 51 bands, k·p interpolation between the k-points): 19 s on 4 vCPUs (AMD EPYC)."]}}